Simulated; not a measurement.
{"formula": "Y4ScTe5", "space_group": "I4/mmm", "property": "optical response and colour of a metal", "method": {"name": "r²SCAN+rVV10", "program": "dft", "known_error": "In our tests on 21 metals, its reflectance near 633 nm missed the measured one by 4 percentage points in the median, but by 19 to 28 in copper, TiN and AuAl₂, and in an earlier test by 38 in VN."}, "notes": ["The spectrum is that of independent particles, without local fields or spin–orbit coupling. The free electrons' damping isn't calculated, but taken as 0.1 eV. The transitions between bands are smeared by 0.1 eV, and their lifetimes, which would smooth peaks and dips, are left out.", "A reflectance is a flat surface's at normal incidence, and the colour is that of its mirror reflection in daylight. They and ε are means over polarisations. The film is free-standing and has that mean ε, and the sunlight is AM1.5G. The sphere is far smaller than the wavelength, and a value for a range is a mean over photon energy. The dip is the lowest clear local minimum from 390 to 750 nm, and its place is only rough.", "The lowest plasmon is taken as the first energy at which ε₁ rises through zero with an ε₂ under 2, or under 5 if that zero is sharp. The strongest peak of energy loss can lie far higher. Over 8 eV ε₁ often grazes zero, so the plasmon can be many eV wide, and another zero could have counted. Its energy hasn't been tested against measurement."], "structure": {"cell": {"a": 4.246, "c": 31.292}, "sites": [["Y", "4e", 0, 0, 0.1878], ["Y", "4e", 0, 0, 0.3928], ["Sc", "2a", 0, 0, 0], ["Te", "2b", 0, 0, 0.5], ["Te", "4e", 0, 0, 0.0912], ["Te", "4e", 0, 0, 0.293]], "relaxed_in": "r²SCAN+rVV10", "starting_structure": "a calculated one from the Alexandria database"}, "values": {"unscreened_plasma_energy_of_free_electrons_eV": 3.57, "least_unscreened_plasma_energy_over_polarisations_eV": 1.26, "polarisation_of_plasmon_and_onset": "across c", "lowest_plasmon_eV": 16.01, "interband_onset_eV": null, "reflectance_percent": {"450 nm": 22, "550 nm": 16, "633 nm": 31, "650 nm": 35}, "permittivity_at_633_nm": {"ε1": -0.09, "ε2": 3.6}, "dip_in_reflectance": {"wavelength_nm": 530, "reflectance_percent": 15}, "interband_ε2": {"0.5 eV": 24, "0.75 eV": 33, "1 eV": 28, "1.25 eV": 12, "1.5 eV": 6.3, "2 eV": 3.3, "3 eV": 4.0, "5 eV": 9.3}, "plasmonic_quality_−ε1/ε2_at_633_nm": 0.02, "colour_CIELAB": {"L*": 51, "a*": 18, "b*": -4, "C*": 18}, "sunlight_absorbed_by_an_opaque_piece_percent": 53, "daylight_through_a_10_nm_film_percent": 71, "width_of_hyperbolic_range_eV": 0.26, "absorption_of_a_small_sphere_in_water_um2_per_um3": {"400 to 700 nm": 20, "700 to 1350 nm": 14}, "mean_interband_ε2_from_800_to_2500_nm": 21}, "ground_state": {"method": "r²SCAN+rVV10", "program": "dft", "energy_above_hull_meV_per_atom": 46, "magnetic_order": "none"}, "notes_on_the_results": {"notes": ["The free electrons' plasma energy is 3.57 eV (4.3 across c and 1.3 along c). The plasmon is given for light polarised across c, where the crystal conducts best. That polarisation's ε₁ first rises through zero at 2.08 eV, but with an ε₂ of 2.7 that is too damped to count as a plasmon. With such a loss a zero counts only if its width is under a fifth of its energy, and this one's width is 0.59 eV. The lowest zero that is sharp, or has little loss, is the plasmon at 16.01 eV.", "Up to 8 eV, the mean ε₂ of the transitions between bands has local peaks of 34 at 0.8 eV and 9.7 at 4.8 eV. For light polarised across c, the ε₂ of the transitions between bands is already over 1 at 0.3 eV, the lowest energy that is looked at, so no onset is given. A clear window, in which it stays under 1 just above the plasmon, is looked for only where the plasmon lies under 5 eV.", "At 633 nm, by axis, ε is −1.2 + 3.1i across c and 2.2 + 4.6i along c. Depending on the polarisation, it reflects 36% across c and 23% along c, a contrast of 13 points.", "Between 0.5 and 5 eV, a small sphere of it in water absorbs with its most prominent peak at 1.80 eV, where its cross-section for each volume is 42 μm² per μm³ and ε is −2.9 + 3.7i for the polarisation that absorbs most. The sphere's plasmon needs ε₁ near −3.5 and a small ε₂.", "From 0.3 eV, the lowest energy that is looked at, to 0.56 eV the crystal is hyperbolic: ε₁ is negative for one polarisation and positive for another, and in both larger in size than ε₂. The loss matters least at 0.35 eV, where ε is −109 + 64i across c and 24 + 14i along c. Its upper end is set by the negative ε₁, and just beyond it ε is −36 + 37i across c."]}, "run_times": {"this_property": ["r²SCAN+rVV10 single point with independent-particle optics (10 atoms, 200 k-points, 172 bands, k·p interpolation between the k-points): 1.7 min on 4 vCPUs (AMD EPYC)."]}}